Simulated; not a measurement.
{"formula": "Sr3La4O9", "space_group": "Cc", "property": "Seebeck coefficient against doping and temperature", "of": {"carriers": "holes"}, "method": {"name": "Boltzmann equation at a constant relaxation time, on HSE06's bands with spin–orbit coupling, as our own script fitted them to its levels and r²SCAN's", "program": "The DFT code and BoltzTraP2 26.3.1", "known_error": "In our only tests with gaps over 1 eV in r²SCAN, on three oxides and TiCoSb, whose gaps reach 2.2 eV, it fell short of all 14 measured coefficients, typically by a third. Our checks add no k-points between the lines that a note describes, so a value can occasionally be off by several times what they show, above all where many bands cross near an edge, as in a supercell."}, "notes": ["Each mass is that of one parabolic band with as many holes and the same conductivity or Seebeck coefficient.", "The values without an axis are for grains of all orientations side by side. In so low a symmetry the axes are the conductivity's principal ones, which are found anew at each doping and temperature.", "While one sign of carrier conducts, the coefficient depends on how the relaxation time changes with energy, and not on its length. The second set of values has scattering in proportion to the density of states, which in doped crystals missed measurements by more, nearly always falling short, and sometimes had the wrong sign.", "Doping only moves the Fermi level in the static crystal's bands, which is crude at 10²¹ per cm³. Phonon drag and polarons are left out, and whether the crystal can be so doped or so heated isn't calculated.", "The remaining notes are on the crystal's structure and ground state.", "The gap in r²SCAN is typically 20 to 30% too narrow, by our tests."], "caution": "Some of these results are doubtful; see the notes after them.", "values": {"net_doping_per_cm3": [1e+18, 1e+19, 1e+20, 1e+21], "seebeck_coefficient_microvolt_per_K": {"300 K": [706, 508, 310, 118], "600 K": [777, 579, 381, 186], "900 K": [827, 628, 430, 235]}, "seebeck_coefficient_with_scattering_by_density_of_states_microvolt_per_K": {"300 K": [662, 464, 268, 78], "600 K": [734, 536, 338, 141], "900 K": [783, 585, 387, 191]}, "seebeck_coefficient_by_axis_microvolt_per_K": {"best conducting": {"300 K": [704, 505, 307, 111], "600 K": [771, 572, 374, 180], "900 K": [822, 624, 426, 231]}, "second": {"300 K": [732, 535, 341, 180], "600 K": [816, 617, 419, 222], "900 K": [844, 646, 447, 248]}, "third": {"300 K": [714, 516, 320, 131], "600 K": [795, 597, 399, 207], "900 K": [851, 653, 455, 261]}}, "conductivity_over_relaxation_time_1e18_per_ohm_m_s": {"300 K": [0.0068, 0.068, 0.67, 5.6], "600 K": [0.0041, 0.041, 0.41, 3.6], "900 K": [0.0029, 0.029, 0.28, 2.6]}, "conductivity_over_relaxation_time_by_axis_1e18_per_ohm_m_s": {"best conducting": {"300 K": [0.018, 0.18, 1.7, 14], "600 K": [0.01, 0.1, 1.0, 8.8], "900 K": [0.007, 0.07, 0.69, 6.3]}, "second": {"300 K": [0.0016, 0.016, 0.15, 1.5], "600 K": [0.0013, 0.013, 0.13, 1.3], "900 K": [0.001, 0.011, 0.1, 1.0]}, "third": {"300 K": [0.001, 0.01, 0.1, 0.88], "600 K": [0.00069, 0.0069, 0.068, 0.62], "900 K": [0.00053, 0.0053, 0.053, 0.5]}}, "fermi_level_below_the_valence_band_top_eV": {"300 K": [-0.15, -0.09, -0.03, 0.04], "600 K": [-0.37, -0.25, -0.13, 0.0], "900 K": [-0.61, -0.43, -0.25, -0.06]}, "conductivity_mass_in_electron_masses": {"300 K": [4.1, 4.2, 4.2, 5.1], "600 K": [6.8, 6.8, 6.9, 7.9], "900 K": [9.8, 9.8, 9.9, 11]}, "seebeck_mass_in_electron_masses": {"300 K": [5.2, 5.2, 5.1, 4.4], "600 K": [4.5, 4.5, 4.5, 4.3], "900 K": [4.4, 4.4, 4.4, 4.3]}, "highest_power_factor_over_relaxation_time_1e10_W_per_m_K2_s": {"300 K": 9.4, "600 K": 12, "900 K": 14}, "doping_at_that_power_factor_per_cm3": {"300 K": 4e+20, "600 K": 1e+21, "900 K": 1e+21}, "seebeck_coefficient_at_that_power_factor_microvolt_per_K": {"300 K": 184, "600 K": 190, "900 K": 235}, "gap_of_these_bands_eV": 5.3}, "structure": {"cell": {"a": 11.781, "b": 7.293, "c": 13.427, "beta": 115.21}, "sites": [["Sr", "4a", 0, 0.0652, 0], ["Sr", "4a", 0.0964, 0.1603, 0.276], ["Sr", "4a", 0.1809, 0.4188, 0.9453], ["La", "4a", 0.0961, 0.3593, 0.6592], ["La", "4a", 0.3056, 0.1249, 0.5674], ["La", "4a", 0.3541, 0.3124, 0.225], ["La", "4a", 0.376, 0.1292, 0.863], ["O", "4a", 0.0643, 0.1377, 0.847], ["O", "4a", 0.0927, 0.2656, 0.4725], ["O", "4a", 0.1281, 0.3467, 0.1071], ["O", "4a", 0.1983, 0.0576, 0.682], ["O", "4a", 0.2924, 0.4299, 0.8196], ["O", "4a", 0.3316, 0.1756, 0.3971], ["O", "4a", 0.3696, 0.1863, 0.0443], ["O", "4a", 0.3823, 0.4195, 0.622], ["O", "4a", 0.481, 0.0244, 0.7516]], "relaxed_in": "r²SCAN", "starting_structure": "a calculated one from the Materials Project"}, "ground_state": {"method": "r²SCAN", "program": "dft", "energy_above_hull_meV_per_atom": 38, "magnetic_order": "none"}, "notes_on_the_results": {"notes": ["The bands are r²SCAN's, corrected by a fit to HSE06's own levels at 34 k-points. Near the edges the fit misses a point that is left out of it by about 4 meV, on average.", "The bands have a gap of 5.30 eV, against a gap of 4.28 eV in r²SCAN with spin–orbit coupling. HSE06 places f bands only roughly, so these results would be unreliable if the narrow f bands of La lay near a band edge, which this calculation doesn't tell.", "The sums count the calculated bands' states within 1.2 eV of the band edges, with BoltzTraP2's limit on the Fermi function's argument (fd._FD_XMAX) set to 60. For the second set, our script finds the mean squared velocity at each energy in bins of 0.005 meV, on up to eight randomly shifted k-meshes.", "BoltzTraP2 interpolated the bands from 767 k-points that symmetry leaves distinct, and misses further points near the edges by about 1 meV. The crystal's lattice planes lie up to 12.1 Å apart, so each k-point near a band edge was put on a line of 16 across the zone, at right angles to those planes. As a check, the sums were repeated with lines of half as many, and with a Fourier series that is smoother from one line to the next, each time with other random shifts. That changes the given tables of Seebeck coefficients and conductivities by 3% or less, with a coefficient's size taken as at least 86 μV/K and at most 500.", "The highest power factor is sought among the dopings of 10¹⁷ to 10²¹ per cm³ that give the coefficient the carriers' own sign, and leave the Fermi level within 0.5 eV of the gap. At 900 K it is still rising at one of those limits."]}, "run_times": {"this_property": ["r²SCAN+SOC single point with band energies, 4 runs (32 atoms, 24 k-points): from 41 s (bands at 4 k-points) to 1.9 min (bands at 42 k-points) on 16 vCPUs (AMD EPYC), summing to 5.9 min.", "Gaussian-process model of a hybrid's correction to the bands, 3 runs: 1 to 3 s each on 4 vCPUs (Intel Xeon), summing to 6 s.", "HSE06+SOC single point with band energies, 5 runs (32 atoms, 9 k-points, bands at 6 k-points, light settings): 2.8 to 4.2 min each on 32 vCPUs (AMD EPYC), summing to 18 min.", "r²SCAN+SOC single point with band energies, 14 runs (32 atoms, 24 k-points, bands at 50 k-points): 2.4 to 8.5 min each on 16 vCPUs (Intel Xeon), summing to 77 min.", "BoltzTraP2, band interpolation and Boltzmann transport, 3 runs (32 atoms, 82 bands): from 88 s (387 irreducible k-points) to 98 s (767 irreducible k-points) on 4 vCPUs (AMD EPYC), summing to 4.7 min.", "Together these used 32 vCPU-hours."]}}